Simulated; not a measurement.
{"formula": "C8H12ClN3O", "space_group": "P-1", "property": "orbital make-up of the electronic states", "method": {"name": "r²SCAN+rVV10, with Löwdin's projections of the states", "program": "our DFT code", "known_error": "In our tests on 61 crystals, our DFT code and VASP agreed within 0.05 eV on a centre and 1 point on a share nine times in ten, but another choice of orbitals often changes a share by 10 to 60% of itself, and typically moves a centre by 0.1 eV, or by 0.3 for an early metal's d and 0.7 for a metal's p."}, "notes": ["Our DFT code projects the states on free atoms' orbitals, made orthogonal by Löwdin's method, and our own script averages over energy, so counts and shares are approximate.", "A shell's centre is the mean energy of the middle 80% of its filled states, over all its element's atoms, and its marks are the means around their 10% and 90% points. Its count includes its share of the bonds, so a formally empty shell has one too.", "Energies are from the valence-band top, and states are counted down to −12 eV. A shell may have gaps between its marks, so its centre is a mean and needn't be a level. Weight in a distant band can pull a mark far out, and the centre too.", "The shares of the highest filled and the lowest empty state are means over any states that are degenerate with them. Those within 0.3 eV can differ, since a flatter band nearby can outweigh that state.", "The rest of the states lies in shells that aren't named, such as most elements' outer s, or in no orbital, as between the atoms.", "The remaining notes are on the crystal's structure and ground state.", "In a crystal of molecules, the gap in r²SCAN+rVV10 was typically 35 to 45% narrower than by G₀W₀ in our tests."], "caution": "Some of these results are doubtful; see the notes after them.", "values": {"filled_shells": {"C 2p": {"electrons_per_atom": 2.7, "centre_eV": -5.24, "lower_mark_eV": -9.6, "upper_mark_eV": -1.2}, "H 1s": {"electrons_per_atom": 0.6, "centre_eV": -6.57, "lower_mark_eV": -10.4, "upper_mark_eV": -3.3}, "O 2p": {"electrons_per_atom": 4.2, "centre_eV": -4.71, "lower_mark_eV": -8.1, "upper_mark_eV": -1.1}, "N 2p": {"electrons_per_atom": 4.0, "centre_eV": -5.93, "lower_mark_eV": -10.4, "upper_mark_eV": -1.4}, "Cl 3p": {"electrons_per_atom": 5.7, "centre_eV": -1.32, "lower_mark_eV": -1.9, "upper_mark_eV": -1.1}}, "shares_within_0.3_eV_of_the_valence_band_top_percent": {"C 2p": 64, "O 2p": 22, "N 2p": 8, "H 1s": 3, "Cl 3p": 2, "the rest": 2}, "shares_within_0.3_eV_of_the_conduction_band_bottom_percent": {"C 2p": 88, "H 1s": 2, "N 2p": 1, "the rest": 8}, "shares_of_the_highest_filled_state_percent": {"C 2p": 66, "O 2p": 21, "N 2p": 7, "Cl 3p": 2, "H 1s": 2, "the rest": 1}, "shares_of_the_lowest_empty_state_percent": {"C 2p": 86, "N 2p": 3, "H 1s": 2, "O 2p": 1, "the rest": 8}}, "structure": {"cell": {"a": 6.264, "b": 7.604, "c": 10.401, "alpha": 68.39, "beta": 81.06, "gamma": 90.9}, "sites": [["C", "2i", 0.0229, 0.2607, 0.4709], ["C", "2i", 0.0443, 0.2909, 0.5931], ["C", "2i", 0.1325, 0.7437, 0.3006], ["C", "2i", 0.1791, 0.7981, 0.5467], ["C", "2i", 0.1838, 0.2653, 0.2477], ["C", "2i", 0.3334, 0.8085, 0.3159], ["C", "2i", 0.3562, 0.8321, 0.4395], ["C", "2i", 0.3769, 0.2439, 0.8517], ["H", "2i", 0.0837, 0.3695, 0.1869], ["H", "2i", 0.1173, 0.7214, 0.2051], ["H", "2i", 0.1125, 0.1222, 0.2726], ["H", "2i", 0.1025, 0.2327, 0.993], ["H", "2i", 0.2006, 0.3441, 0.6021], ["H", "2i", 0.2004, 0.8164, 0.6425], ["H", "2i", 0.2007, 0.0178, 1.0004], ["H", "2i", 0.3465, 0.2833, 0.1876], ["H", "2i", 0.3469, 0.5123, 0.847], ["H", "2i", 0.4296, -0.0079, 0.8366], ["H", "2i", 0.5136, 0.879, 0.4517], ["H", "2i", 0.4646, 0.5085, 0.2864], ["O", "2i", 0.2059, 0.2942, 0.3737], ["N", "2i", 0.2269, 0.1607, 0.9666], ["N", "2i", 0.4078, 0.4317, 0.7921], ["N", "2i", 0.4896, 0.132, 0.7979], ["Cl", "2i", 0.2447, 0.7234, 0.9428]], "relaxed_in": "r²SCAN+rVV10", "starting_structure": "a measured one from the Crystallography Open Database"}, "ground_state": {"method": "r²SCAN+rVV10", "program": "our DFT code", "energy_above_hull_meV_per_atom": 161, "magnetic_order": "none"}, "notes_on_the_results": {"notes": ["What a shell has below the lowest energy that is counted, as in the 2s bands of N, O and F, is left out, so its count can be short. That limit may run through a band here, so the marks and centres of H 1s and N 2p may depend on it.", "The remaining notes are on the crystal's structure and ground state.", "Its volume ends 7% smaller than in the measured structure from which it began. The calculation leaves out thermal and zero-point expansion."]}, "run_times": {"this_property": ["Our DFT code, r²SCAN+rVV10 single point with density of states (50 atoms, 48 k-points, 432-point k-mesh for the density of states): 2.0 min on 16 vCPUs (Intel Xeon)."]}}